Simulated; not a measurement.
{"formula": "CuMnGeS4", "space_group": "Imma", "property": "magnetocrystalline anisotropy and orbital moments", "method": {"name": "r²SCAN with spin–orbit coupling, in the projected form, by second variation, summed by tetrahedra, without the spins' canting", "program": "dft", "known_error": "On 20 ferromagnetic metals in our tests, given their measured structures and orders, it had the measured easy direction for 16 and the anisotropy constant within a factor of two for 10, but another order can reverse its sign. r²SCAN has no unique form for spins that can tilt. On 60 random magnets with small cells, in the DFT code but with smearing, older PAW data and coarser k-meshes, the spin–orbit part in its multicollinear form, which we trust less, differed from the projected form's by a median of 21%, and had the other sign for 6."}, "notes": ["The anisotropy field is 2K/M, the magnetic hardness is √(K/μ₀M²), and the bound on the energy product is for a coercivity as large as that field.", "The anisotropy is for 0 K, and includes the dipolar energy. We haven't tested the orbital moments against measurements.", "An element's sites are numbered as they come in the structure.", "The remaining notes are on the crystal's structure and ground state.", "Without a U, r²SCAN can turn an insulating sulfide or selenide with moments into a metal, as r²SCAN did GaV₄S₈ in our tests, though most such metals had no gap in HSE06 either.", "r²SCAN can give a metal moments that are too large, or that the real one lacks, and can choose the wrong order."], "structure": {"cell": {"a": 7.064, "b": 7.102, "c": 9.876}, "sites": [["Cu", "4e", 0, 0.25, 0.6307], ["Mn", "4c", 0.25, 0.25, 0.25], ["Ge", "4a", 0, 0, 0], ["S", "8h", 0, 0.0142, 0.2433], ["S", "8i", 0.2409, 0.25, 0.0081]], "relaxed_in": "r²SCAN", "starting_structure": "a calculated one from the Alexandria database"}, "values": {"anisotropy_constant_MJ_per_m3": 0.04, "anisotropy_energy_meV_per_magnetic_atom": 0.031, "easy_axis": "c", "hard_axis": "b", "direction_is_clear_of_the_k_point_error": true, "anisotropy_field_T": 0.31, "magnetic_hardness_parameter": 0.69, "bound_on_the_energy_product_kJ_per_m3": 21, "spin_magnetisation_T": 0.32, "orbital_moments_μB": {"spins along c": {"Cu": 0.009, "Mn": 0.004}, "spins along a": {"Cu": 0.007, "Mn": 0.003}}}, "ground_state": {"method": "r²SCAN", "program": "dft", "energy_above_hull_meV_per_atom": 52, "magnetic_order": "ferromagnetic"}, "notes_on_the_results": {"notes": ["Spin–orbit coupling is added to the collinear state by second variation. In r²SCAN the spin moments within atomic spheres are Cu −0.08, Mn 3.54, S1 −0.06, S2 −0.05 μB.", "The easiest direction is c. Spins along a cost 0.0308 meV per magnetic atom more, and along b, the hardest, 0.1243. The barrier between the first two is K = 0.0398 MJ/m³, to within about 0.0058 from the k-points and how they are summed.", "In meV per magnetic atom, the energy along a less that along c is made of +0.075 from spin–orbit coupling in second variation with smearing, −0.002 from removing the smearing and −0.041 from the dipolar fields between the atoms (without a sample's shape). Half the change in each element's spin–orbit energy is Cu −0.006, Mn −0.003, Ge +0.014, S +0.069. That splits what two elements cause together equally between them, and would add up to the first part if second order were exact.", "Orbital moments are means over a site's atoms, projected on orthogonalised (Löwdin) atomic orbitals, in second variation, and positive where parallel to the atom's spin.", "The dipolar part is summed over the spin density of the run without spin–orbit coupling. It leaves out each atom's field on itself, taking an atom to be all the points that lie nearest to it. With touching spheres as the atoms, it would be −0.042 meV per magnetic atom, in place of −0.041.", "In its projected form, r²SCAN sees the spin density only along the direction that is being tested, so a tilt of the spins away from that direction has no exchange field. Symmetry lets the spins cant when they lie along some of these directions. The projected form leaves out the energy of that canting, which can exceed the whole anisotropy, and reverse its sign.", "The finest k-mesh has 1,728 points. The directions' energies are summed on it by tetrahedra, which have no smearing but converge more slowly with the k-mesh. The density, the spin and orbital moments and the elements' shares have a Gaussian smearing of 0.1 eV. The PAW data and the cutoff, of 528 eV, are the defaults of the DFT code."]}, "run_times": {"this_property": ["r²SCAN single point (14 atoms, 6×6×6 k-mesh, spin-polarised): 43 s on 8 vCPUs (Intel Xeon).", "NumPy and SciPy, dipolar sum over the spin density: 12 s on 8 vCPUs (Intel Xeon).", "r²SCAN single point with force-theorem magnetic anisotropy, continued from the converged state (14 atoms, 6×6×6 k-mesh, 12×12×12 k-mesh for the non-self-consistent bands, spin-polarised): 6.0 min on 8 vCPUs (Intel Xeon).", "Together these used 56 vCPU-minutes."]}}